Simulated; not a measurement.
{"formula": "SrClF", "space_group": "P4/nmm", "property": "Seebeck coefficient against doping and temperature", "of": {"carriers": "holes"}, "method": {"name": "Boltzmann equation at a constant relaxation time, on r²SCAN's bands with spin–orbit coupling", "program": "The DFT code and BoltzTraP2 26.3.1", "known_error": "In our only tests with gaps over 1 eV in r²SCAN, on three oxides and TiCoSb, whose gaps reach 2.2 eV, it fell short of all 14 measured coefficients, typically by a third."}, "notes": ["BoltzTraP2 interpolated the bands from 102 k-points that symmetry leaves distinct, and misses further points near the edges by about 1 meV.", "Each mass is that of one parabolic band with as many holes and the same conductivity or Seebeck coefficient.", "The values without an axis are for grains of all orientations side by side.", "While one sign of carrier conducts, the coefficient depends on how the relaxation time changes with energy, and not on its length. The second set of values has scattering in proportion to the density of states, which in doped crystals missed measurements by more, nearly always falling short, and sometimes had the wrong sign.", "Doping only moves the Fermi level in the static crystal's bands, which is crude at 10²¹ per cm³. Phonon drag and polarons are left out, and whether the crystal can be so doped or so heated isn't calculated.", "The remaining notes are on the crystal's structure and ground state.", "The gap of a halide in r²SCAN is typically 25 to 35% too narrow, by our tests."], "caution": "Some of these results are doubtful; see the notes after them.", "structure": {"origin_choice": 2, "cell": {"a": 4.124, "c": 6.98}, "sites": [["Sr", "2c", 0.25, 0.25, 0.2002], ["Cl", "2c", 0.25, 0.25, 0.6453], ["F", "2a", 0.75, 0.25, 0]], "relaxed_in": "r²SCAN", "starting_structure": "a measured one from the Crystallography Open Database"}, "values": {"net_doping_per_cm3": [1e+18, 1e+19, 1e+20, 1e+21], "seebeck_coefficient_microvolt_per_K": {"300 K": [734, 536, 340, 165], "600 K": [843, 644, 447, 256], "900 K": [889, 690, 492, 296]}, "seebeck_coefficient_with_scattering_by_density_of_states_microvolt_per_K": {"300 K": [655, 457, 263, 94], "600 K": [768, 570, 373, 187], "900 K": [835, 637, 439, 247]}, "seebeck_coefficient_by_axis_microvolt_per_K": {"a": {"300 K": [742, 544, 348, 174], "600 K": [850, 652, 454, 262], "900 K": [892, 693, 495, 298]}, "c": {"300 K": [711, 512, 316, 136], "600 K": [814, 616, 418, 229], "900 K": [876, 678, 480, 286]}}, "conductivity_over_relaxation_time_1e18_per_ohm_m_s": {"300 K": [0.005, 0.05, 0.5, 4.4], "600 K": [0.0038, 0.038, 0.38, 3.6], "900 K": [0.0031, 0.031, 0.31, 3.0]}, "conductivity_over_relaxation_time_by_axis_1e18_per_ohm_m_s": {"a": {"300 K": [0.0055, 0.055, 0.55, 5.0], "600 K": [0.0045, 0.045, 0.45, 4.3], "900 K": [0.0038, 0.038, 0.38, 3.7]}, "c": {"300 K": [0.0041, 0.041, 0.4, 3.2], "600 K": [0.0024, 0.024, 0.24, 2.2], "900 K": [0.0018, 0.018, 0.18, 1.7]}}, "fermi_level_below_the_valence_band_top_eV": {"300 K": [-0.15, -0.09, -0.03, 0.04], "600 K": [-0.38, -0.26, -0.14, -0.01], "900 K": [-0.62, -0.45, -0.27, -0.08]}, "conductivity_mass_in_electron_masses": {"300 K": [5.6, 5.6, 5.7, 6.4], "600 K": [7.4, 7.4, 7.5, 7.8], "900 K": [9.0, 9.0, 9.0, 9.2]}, "seebeck_mass_in_electron_masses": {"300 K": [6.4, 6.4, 6.5, 7.0], "600 K": [7.5, 7.5, 7.5, 7.7], "900 K": [7.1, 7.1, 7.1, 7.1]}, "highest_power_factor_over_relaxation_time_1e10_W_per_m_K2_s": {"300 K": 12, "600 K": 24, "900 K": 27}, "doping_at_that_power_factor_per_cm3": {"300 K": 1e+21, "600 K": 1e+21, "900 K": 1e+21}, "seebeck_coefficient_at_that_power_factor_microvolt_per_K": {"300 K": 165, "600 K": 256, "900 K": 296}, "gap_of_these_bands_eV": 6.47}, "ground_state": {"method": "r²SCAN", "program": "dft", "energy_above_hull_meV_per_atom": 0, "magnetic_order": "none"}, "notes_on_the_results": {"notes": ["The holes are so heavy that they may hop rather than move in bands, which the calculation assumes.", "The bands have a gap of 6.47 eV, against a gap of 6.51 eV without spin–orbit coupling.", "Within 0.3 eV of their top, the valence bands have maxima at Γ (one valley, shared by 2 bands), at Γ (one valley, 0.14 eV lower), at R (2 valleys, 0.20 eV lower) and at a point near k = (0.14, 0.14, 0.5) (4 valleys, 0.26 eV lower). Here k is in the reciprocal axes of the conventional cell. Valleys with a barrier of under 15 meV between them count as one.", "The highest power factor is sought among the dopings of 10¹⁷ to 10²¹ per cm³ that give the coefficient the carriers' own sign, and leave the Fermi level within 0.5 eV of the gap. At 300, 600 and 900 K it is still rising at one of those limits."]}, "run_times": {"this_property": ["r²SCAN+SOC single point with band energies, 2 runs (6 atoms, 72 k-points): 7 s (bands at 50 k-points) and 7 s (bands at 52 k-points) on 16 vCPUs (AMD EPYC).", "r²SCAN+SOC single point with band energies (6 atoms, 72 k-points, bands at 20 k-points): 11 s on 4 vCPUs (AMD EPYC).", "BoltzTraP2, band interpolation and Boltzmann transport (6 atoms, 8 bands, 102 irreducible k-points): 5 s on 4 vCPUs (Intel Xeon).", "BoltzTraP2, band interpolation and search for valleys (6 atoms, 8 bands, 102 irreducible k-points): 2 s on 4 vCPUs (Intel Xeon).", "Together these used 4.9 vCPU-minutes."]}}